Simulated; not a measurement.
{"title": "Addition across a double bond, on α-cristobalite SiO₂(101) with 4.9 single silanols per nm²: first MoOCl₄ binds at O–H and loses Cl as HCl; and in this step H₂O adds across the grafted group's double bond to O", "sort": "addition across a double bond", "process": "Steps of this sort occur in a co-reactant's half-cycle of atomic layer deposition. These molecules and this surface are one of many combinations that were calculated for comparison, and need not be a working process.", "equation": "O–MoOCl₃* + H₂O → O–MoCl₃(OH)₂*", "notation": "A star marks what is bound to the surface. The atoms before a grafted atom count the surface's hydrogens that its ligands have taken, and it may be bonded to more.", "surface": "α-cristobalite SiO₂(101) with 4.9 single silanols per nm², carrying the product of O–H* + MoOCl₄ → O–MoOCl₃* + HCl. Its Mo atom is bonded to one O of the face's own", "molecules": ["MoOCl₄, tetrachlorooxomolybdenum", "H₂O, water"], "series": [{"series": "on α-cristobalite SiO₂(101) with 4.9 single silanols per nm²: first MOCl₄ binds at O–H and loses Cl as HCl; and in this step H₂O adds across the grafted group's double bond to O", "what_changes": "the central atom M", "here": "Mo"}, {"series": "on α-cristobalite SiO₂(101) with 4.9 single silanols per nm²: first a precursor of Mo binds at O–H and loses Cl as HCl; and in this step H₂O adds across the grafted group's double bond to O", "what_changes": "the rest of the precursor", "here": "MoOCl₄"}], "method": {"slab": "The slab was cut from the bulk crystal, with two sheets of tetrahedra. Its lowest layers are held at the bulk's places, and their cut bonds are capped with H. Its top was annealed with the learned potential PET-MAD-S 1.6, and r²SCAN+rVV10 then chose among several forms. The cell has r²SCAN+rVV10's own lattice constants. For this record DFT relaxed all but the 40 held atoms of the slab's 116 (MoSi₃₂H₁₅O₆₅Cl₃), in a periodic cell of 12.86 by 12.86 Å at 99° (1.63 nm²) that is 25 Å high.", "dft": "Plane-wave PAW DFT in our DFT code, with a cutoff of 540 eV (around which the plane waves fade out), the Γ point alone, Gaussian smearing of 0.01 eV and a dipole correction. Each gas is one molecule in a box, at the same cutoff. Structures were converged on r²SCAN+rVV10's own forces, to 0.03 eV/Å unless a doubt says otherwise, by our optimiser, in which a learned potential only chooses the next point. Each energy is then a single point with a search for lower electronic states, magnetic ones included. The values in HSE06-D3(BJ), rev-vdW-DF2, RPBE and ωB97M-V are such single points on r²SCAN+rVV10's structures, and not those methods' own minima or saddles. RPBE has no dispersion term, so can put a state that dispersion binds, as it does a large adsorbed molecule, far too high.", "search": "Paths were searched with the potential PET-MAD (PET-MAD-S 1.6, learned from r²SCAN without spin), with D3(BJ) added. From 1 choice of reacting atoms it relaxed 224 poses with the bonds half made, tried to climb from 32 of them to saddles, and drove the bonds from 20 other starts, and found 51 paths, repeats included. A second learned potential made 175 further searches for saddles and relaxed 200 poses of the adsorbed gas. The path that is given began as the second potential's proposal. 6 of the lowest paths were then tried in DFT. The record gives one that runs downhill from the gas if there is one, and otherwise the lowest, preferring those without side reactions. Each saddle has a negative curvature in DFT, and was followed down on both sides. A lower path, or another reaction altogether, may exist. Any barrier between the gas and the path's start wasn't searched for in DFT.", "clusters": "A value “on a cluster” is the slab's in ωB97M-V, plus the named method's less ωB97M-V's on H3Cl3MoO3, which is cut from each structure around the reacting atoms, with H on its 1 cut bonds. A gas is its own cluster. Those runs are our DFT code's, all-electron and scalar-relativistic, with the functionals in x2c-TZVPPall with added diffuse functions, and with no counterpoise correction. CCSD(T) is on restricted Hartree–Fock orbitals, with a frozen core and frozen natural orbitals, in x2c-TZVPPall, and MP2 adds the step to x2c-QZVPPall with diffuse functions, without extrapolating. Whatever the cluster leaves out, such as most of a molecule's binding by dispersion, stays the hybrid's. As a test of the cut, the change from r²SCAN+rVV10 to ωB97M-V in the barrier differs by 0.01 eV between cluster and slab, or 1% of that value.", "zero_point_terms": "They are harmonic, from the vibrations of 9 atoms at and around the reacting bonds, with all the others held. Each is for r²SCAN+rVV10's own states, and needn't suit a method whose value is between others.", "warnings": "The optimiser's points go through the program's interface for dynamics, which can warn of a trajectory's energy whenever the search jumps to an unrelated structure. A real change of electronic state at a given structure shows against its single point, and is then listed as a doubt."}, "known_errors": ["This sort of step hasn't been checked against measurements. Where 17 of our saddles' energies from the gas were set against experiments, mostly for small molecules on silicon and metals, r²SCAN+rVV10 was off by 0.38 eV on average (70% of their mean size), and too low in 16. On the same structures the error was 0.30 eV (55%) in rev-vdW-DF2, 0.28 eV (51%) in RPBE.", "In 97 random steps of this kind, searched with one potential, a second search with twice the tries found a path more than 0.1 eV lower, or one with no barrier, in 16, where barriers averaged 0.9 eV. Three slower ones hadn't ended, and neither search can find a mechanism that wasn't among its routes.", "On our structures, mostly of non-metals, VASP's single points repeated 133 of r²SCAN+rVV10's barriers to 0.008 eV on average (1% of their mean size), and 159 reaction energies to 0.012 eV (1%). A finer k-mesh moved such values by under 0.01 eV on average (under 1%), and by 0.17 eV at most.", "Energies are electronic ones, extrapolated to no smearing, with no zero-point, thermal or entropy terms and no spin–orbit coupling. They hold for this slab and coverage, and the slab's size wasn't varied for this case."], "doubts": ["Some of these results are doubtful; see the notes after them."], "reacting_bonds": {"site_and_mechanism": "at the grafted Mo, with the molecule's hydrogen going straight to the O", "bonds_to_form": ["H118–O113", "Mo112–O117"], "bonds_to_break": ["O117–H118"]}, "outcome": "One saddle was found on the path.", "values": [{"quantity": "barrier", "definition": "The energy of the saddle less that of the adsorbed complex. The path itself starts 0.60 eV above the latter, and no barrier between those two was calculated.", "eV": {"r²SCAN+rVV10": 1.69, "CCSD(T) on a cluster": null, "HSE06-D3(BJ)": 1.89, "rev-vdW-DF2": 1.53, "RPBE": 1.64, "ωB97M-V": 2.08}, "agreement": "The slab's 4 methods with dispersion span 0.55 eV, or 33% of r²SCAN+rVV10's value.", "zero_point_term_to_add_eV": {"r²SCAN+rVV10": -0.12}}, {"quantity": "saddle's energy from the gas", "definition": "The energy of the saddle less that of the reactants apart. It's negative where the saddle lies below the gas's level.", "eV": {"r²SCAN+rVV10": 0.73, "CCSD(T) on a cluster": null, "HSE06-D3(BJ)": 1.04, "rev-vdW-DF2": 0.69, "RPBE": 1.15, "ωB97M-V": 1.19}, "agreement": "The slab's 4 methods with dispersion agree on the sign, and span 0.50 eV, or 68% of r²SCAN+rVV10's value. RPBE, without dispersion, has the same sign as r²SCAN+rVV10.", "zero_point_term_to_add_eV": {"r²SCAN+rVV10": 0.0}}, {"quantity": "reverse barrier", "definition": "The energy of the saddle less that of the path's end.", "eV": {"r²SCAN+rVV10": 0.57, "CCSD(T) on a cluster": null, "HSE06-D3(BJ)": 0.64, "rev-vdW-DF2": 0.54, "RPBE": 0.54, "ωB97M-V": 0.61}, "agreement": "The slab's 4 methods with dispersion span 0.10 eV, or 18% of r²SCAN+rVV10's value.", "zero_point_term_to_add_eV": {"r²SCAN+rVV10": -0.06}}, {"quantity": "adsorption energy", "definition": "The energy of the adsorbed complex less that of the reactants apart. It's negative where the gas binds, before it reacts. Only places near the reacting sites were searched.", "eV": {"r²SCAN+rVV10": -0.96, "CCSD(T) on a cluster": null, "HSE06-D3(BJ)": -0.85, "rev-vdW-DF2": -0.84, "RPBE": -0.49, "ωB97M-V": -0.89}, "agreement": "The slab's 4 methods with dispersion agree on the sign, and span 0.12 eV, or 12% of r²SCAN+rVV10's value. RPBE, without dispersion, has the same sign as r²SCAN+rVV10.", "zero_point_term_to_add_eV": {"r²SCAN+rVV10": 0.13}}, {"quantity": "reaction energy", "definition": "The energy of the path's end less that of the reactants apart. It's negative where the step releases energy. The product is the minimum in which this path ends, and may not be the lowest.", "eV": {"r²SCAN+rVV10": 0.16, "CCSD(T) on a cluster": null, "HSE06-D3(BJ)": 0.4, "rev-vdW-DF2": 0.15, "RPBE": 0.61, "ωB97M-V": 0.57}, "agreement": "The slab's 4 methods with dispersion agree on the sign, and span 0.42 eV, or 262% of r²SCAN+rVV10's value. RPBE, without dispersion, has the same sign as r²SCAN+rVV10.", "zero_point_term_to_add_eV": {"r²SCAN+rVV10": 0.07}}, {"quantity": "reaction energy to the lowest product found", "definition": "The same equation's energy, to the lowest product of a separate search over sites and conformers, which a learned potential proposed and DFT relaxed. No path to that product was calculated. This case's series take this value. Its route or site, before it relaxed: at the grafted Mo, with the molecule's hydrogen going straight to the O. In it Mo112 is bonded to O106, O117, O113, Cl116, Cl115 and Cl114; O113 is bonded to H118 and Mo112; O117 is bonded to H119 and Mo112; H118 is bonded to O113.", "eV": {"r²SCAN+rVV10": 0.04, "HSE06-D3(BJ)": 0.26, "rev-vdW-DF2": 0.07, "RPBE": 0.55, "ωB97M-V": 0.39}, "agreement": "The slab's 4 methods with dispersion agree on the sign, and span 0.35 eV. RPBE, without dispersion, has the same sign as r²SCAN+rVV10."}], "rate_constants": {"about": "log₁₀ of rates in s⁻¹ over one saddle at one site, by harmonic transition-state theory. Each takes its method's energies, and r²SCAN+rVV10's quantum vibrations of the atoms that the zero-point terms cover, with those under 50 cm⁻¹ raised to that. The spread is that of the methods with dispersion. It isn't the whole error, since tunnelling, other paths, anharmonic motion and the other atoms' entropy are left out. None is given where a barrier is too low for the theory, or from a molecule that the method binds by under 3kT. They haven't been checked against measurements, and aren't rates of growth or etching.", "tables": [{"of": "From the gas over the saddle. It's for a free site and an ideal gas at 1 Torr, and holds while adsorbed molecules mostly desorb again. None is given where they would mostly fill the site.", "rates": [{"celsius": 100, "log10_per_second": {"r²SCAN+rVV10": null, "HSE06-D3(BJ)": -12.0, "rev-vdW-DF2": -7.3, "RPBE": -13.6, "ωB97M-V": -14.1}}, {"celsius": 200, "log10_per_second": {"r²SCAN+rVV10": -5.9, "HSE06-D3(BJ)": -9.2, "rev-vdW-DF2": -5.4, "RPBE": -10.4, "ωB97M-V": -10.8}, "spread_in_decades": 5.4}, {"celsius": 300, "log10_per_second": {"r²SCAN+rVV10": -4.6, "HSE06-D3(BJ)": -7.3, "rev-vdW-DF2": -4.2, "RPBE": -8.3, "ωB97M-V": -8.6}, "spread_in_decades": 4.4}, {"celsius": 400, "log10_per_second": {"r²SCAN+rVV10": -3.7, "HSE06-D3(BJ)": -6.0, "rev-vdW-DF2": -3.3, "RPBE": -6.8, "ωB97M-V": -7.1}, "spread_in_decades": 3.8}]}, {"of": "From the adsorbed complex over the saddle. The molecule can desorb instead, so this doesn't rank gases by how readily they react.", "rates": [{"celsius": 100, "log10_per_second": {"r²SCAN+rVV10": -8.7, "HSE06-D3(BJ)": -11.4, "rev-vdW-DF2": -6.5, "RPBE": -8.0, "ωB97M-V": -13.9}, "spread_in_decades": 7.4}, {"celsius": 200, "log10_per_second": {"r²SCAN+rVV10": -4.2, "HSE06-D3(BJ)": -6.3, "rev-vdW-DF2": -2.5, "RPBE": -3.7, "ωB97M-V": -8.4}, "spread_in_decades": 5.9}, {"celsius": 300, "log10_per_second": {"r²SCAN+rVV10": -1.3, "HSE06-D3(BJ)": -3.1, "rev-vdW-DF2": 0.2, "RPBE": -0.8, "ωB97M-V": -4.7}, "spread_in_decades": 4.9}, {"celsius": 400, "log10_per_second": {"r²SCAN+rVV10": 0.8, "HSE06-D3(BJ)": -0.8, "rev-vdW-DF2": 2.0, "RPBE": 1.1, "ωB97M-V": -2.2}, "spread_in_decades": 4.2}]}, {"of": "Backwards from the path's end over the saddle.", "rates": [{"celsius": 100, "log10_per_second": {"r²SCAN+rVV10": 5.5, "HSE06-D3(BJ)": 4.6, "rev-vdW-DF2": 6.0, "RPBE": 6.0, "ωB97M-V": 5.0}, "spread_in_decades": 1.4}, {"celsius": 200, "log10_per_second": {"r²SCAN+rVV10": 7.0, "HSE06-D3(BJ)": 6.3, "rev-vdW-DF2": 7.4, "RPBE": 7.3, "ωB97M-V": 6.5}, "spread_in_decades": 1.1}, {"celsius": 300, "log10_per_second": {"r²SCAN+rVV10": 7.9, "HSE06-D3(BJ)": 7.3, "rev-vdW-DF2": 8.2, "RPBE": 8.2, "ωB97M-V": 7.5}, "spread_in_decades": 0.9}, {"celsius": 400, "log10_per_second": {"r²SCAN+rVV10": 8.6, "HSE06-D3(BJ)": 8.1, "rev-vdW-DF2": 8.8, "RPBE": 8.8, "ωB97M-V": 8.3}, "spread_in_decades": 0.7}]}]}, "notes": ["CCSD(T) on a cluster gave no energy for the surface before the step, the saddle and the path's end. Its T₁ diagnostic of 0.025 is too large for one reference to be trusted.", "HSE06-D3(BJ)'s values are less sure, since the program warned of the saddle (dispersion reference change)."], "states": {"about": "All of these are r²SCAN+rVV10's, unless a key names another method. An atom's number is its place in the cell, and a bonded neighbour is any atom within about 1.3 times the sum of the covalent radii, which at a saddle can be a mere contact. Energies count from the surface before the step, with any arriving gas far away. An imaginary wavenumber is from DFT's curvature along a direction that the optimiser's model gave, so its size is a lower limit. Stiff vibrations are the harmonic ones above 1300 cm⁻¹, of the atoms around the reacting bonds alone. A slab's gap and edges are those of the whole thin slab at its k-points, surface states and underside included, so they aren't the material's own. Where a molecule has no bound empty level, its LUMO is a state of its box. The dipole is the whole cell's, and is positive where its positive end is on top.", "in_order": [{"state": "the surface before the step", "is": "a minimum", "bonded_neighbours_Å": {"Mo112": "O113 1.65, O106 1.84, Cl115 2.31, Cl116 2.32, Cl114 2.33", "O113": "Mo112 1.65"}, "bader_charges_e": {"Mo112": 2.55, "O113": -0.65}, "gap_eV": {"r²SCAN+rVV10": 2.03, "HSE06-D3(BJ)": 2.95}, "band_edges_from_the_vacuum_eV": {"r²SCAN+rVV10": {"highest_filled": -8.14, "lowest_empty": -6.11}, "HSE06-D3(BJ)": {"highest_filled": -8.8, "lowest_empty": -5.85}}, "dipole_e_Å": -0.1}, {"state": "the arriving gas", "is": "a molecule of H₂O", "lengths_Å": {"O117–H118": 0.96}, "stiff_vibrations_per_cm": [1642, 3811, 3913], "bonded_neighbours_Å": {"O117": "H118 0.96, H119 0.96", "H118": "O117 0.96"}, "bader_charges_e": {"O117": -1.13, "H118": 0.57}, "homo_lumo_gap_eV": {"r²SCAN+rVV10": 7.22, "HSE06-D3(BJ)": 7.97}}, {"state": "the adsorbed complex", "is": "a minimum off the path, the lowest that was found with the gas whole, which may lie at another site", "energy_eV": -0.96, "lengths_Å": {"O117–H118": 0.98, "O117–Mo112": 2.34, "H119–O100": 1.83}, "stiff_vibrations_per_cm": [1676, 3502, 3563], "bonded_neighbours_Å": {"O100": "H104 0.96, Si76 1.63", "Mo112": "O113 1.66, O106 1.87, O117 2.34, Cl116 2.29, Cl114 2.35, Cl115 2.36", "O117": "H118 0.98, H119 0.98, Mo112 2.34", "H118": "O117 0.98", "H119": "O117 0.98"}, "bader_charges_e": {"O100": -1.45, "Mo112": 2.61, "O117": -1.24, "H118": 0.63, "H119": 0.64, "sum over the atoms from the gas": 0.03}, "gap_eV": {"r²SCAN+rVV10": 2.18, "HSE06-D3(BJ)": 3.03}, "dipole_e_Å": -0.44}, {"state": "the path's start", "is": "a minimum", "energy_eV": -0.37, "lengths_Å": {"H118–O113": 2.35, "Mo112–O117": 2.31, "O117–H118": 0.97}}, {"state": "the saddle", "is": "a saddle", "energy_eV": 0.73, "lengths_Å": {"H118–O113": 1.14, "Mo112–O117": 2.1, "O117–H118": 1.32}, "angles_deg": {"O117–H118–O113": 129, "H118–O117–Mo112": 72}, "imaginary_wavenumber_per_cm": 1228, "stiff_vibrations_per_cm": [1904, 3339], "bonded_neighbours_Å": {"Mo112": "O113 1.79, O106 1.85, O117 2.10, H118 2.11, Cl116 2.26, Cl115 2.27, Cl114 2.45", "O113": "H118 1.14, Mo112 1.79", "O117": "H119 0.99, Mo112 2.10", "H118": "O113 1.14, Mo112 2.11"}, "bader_charges_e": {"Mo112": 2.59, "O113": -0.9, "O117": -1.18, "H118": 0.64, "sum over the atoms from the gas": 0.11}, "gap_eV": {"r²SCAN+rVV10": 1.91, "HSE06-D3(BJ)": 2.81}, "dipole_e_Å": -0.15}, {"state": "the path's end", "is": "a minimum", "energy_eV": 0.16, "lengths_Å": {"H118–O113": 0.96, "Mo112–O117": 1.87, "O117–H118": 2.55}, "stiff_vibrations_per_cm": [3110, 3809], "bonded_neighbours_Å": {"Mo112": "O106 1.86, O113 1.86, O117 1.87, Cl115 2.28, Cl116 2.29, Cl114 2.48", "O113": "H118 0.96, Mo112 1.86", "O117": "H119 1.00, Mo112 1.87", "H118": "O113 0.96"}, "bader_charges_e": {"Mo112": 2.67, "O113": -1.02, "O117": -1.07, "H118": 0.63, "sum over the atoms from the gas": 0.22}, "gap_eV": {"r²SCAN+rVV10": 2.11, "HSE06-D3(BJ)": 2.95}, "dipole_e_Å": 0.0}]}, "structures": {"about": "Positions in Å of the reacting groups and the atoms that hold them, with the vacuum along +z. The slab is periodic in its plane, so two bonded atoms may be printed a cell apart. The minima and saddles are r²SCAN+rVV10's.", "the path's start": "O106 3.23 2.12 14.24; Mo112 3.04 2.19 16.16; O113 2.25 2.46 17.62; Cl114 1.75 0.17 15.86; Cl115 3.94 4.28 16.07; Cl116 4.88 1.06 16.76; O117 1.09 3.19 15.44; H118 0.51 3.17 16.22; H119 0.62 2.66 14.74", "the saddle": "O106 3.31 2.13 14.24; Mo112 2.96 2.26 16.05; O113 1.92 2.80 17.40; Cl114 1.66 0.21 15.80; Cl115 4.35 4.05 16.17; Cl116 4.46 0.90 17.06; O117 1.24 3.22 15.34; H118 1.14 3.14 16.65; H119 0.69 2.75 14.67", "the path's end": "O106 3.27 2.14 14.23; Mo112 2.79 2.30 16.02; O113 2.12 2.59 17.73; Cl114 1.55 0.17 15.80; Cl115 4.07 4.18 16.15; Cl116 4.44 0.89 16.75; O117 1.17 3.05 15.44; H118 1.28 2.99 17.98; H119 0.66 2.66 14.67"}, "notes_on_the_results": {"doubts": ["The path's start lies 0.60 eV above the adsorbed complex. No path up to it was converged, so a higher saddle may lie there. Or a much easier way may start from that complex."]}, "run_times": ["search for the lowest product with the learned potential PET-MAD and D3(BJ), 2 runs (118 to 119 atoms): 878 to 896 s each on 16 vCPUs (AMD EPYC).", "first guesses at the step's saddles with the learned potential PET-MAD and D3(BJ), 2 runs (118 to 119 atoms): 311 to 315 s each on 16 vCPUs (AMD EPYC).", "relaxations with a learned potential, and not DFT, 3 runs (116 to 119 atoms): 19 to 64 s each on one shared H100.", "checks of the proposed structures with the learned potential PET-MAD and D3(BJ), 3 runs (118 to 119 atoms): 34 to 546 s each on 8 vCPUs (AMD EPYC).", "r²SCAN+rVV10 relaxation in our DFT code, with the learned potential PET-MAD choosing the steps, 16 runs (112 to 119 atoms): 32 to 168 s each on 16 vCPUs (AMD EPYC, Intel Xeon).", "r²SCAN+rVV10 single point in our DFT code, with a search for lower electronic states, 19 runs (112 to 119 atoms): 43 to 159 s each on 16 vCPUs (AMD EPYC, Intel Xeon).", "r²SCAN+rVV10 relaxation of a molecule in our DFT code, with the learned potential PET-MAD choosing the steps, 2 runs (3 to 6 atoms): 12 to 42 s each on 8 vCPUs (AMD EPYC, Intel Xeon).", "r²SCAN+rVV10 single point of a molecule in our DFT code, with a search for lower electronic states, 2 runs (3 to 6 atoms): 15 to 60 s each on 8 vCPUs (AMD EPYC).", "search for the step's paths with the learned potential PET-MAD and D3(BJ) (119 atoms): 3,892 s on 16 vCPUs (AMD EPYC).", "searches for saddles and their ends with a learned potential, and not DFT, 3 runs (119 atoms): 11 to 288 s each on one shared H100.", "turning groups about their bonds, with no energies: 2 s on 4 vCPUs (AMD EPYC).", "r²SCAN+rVV10 search for saddles and their ends in our DFT code, with the learned potential PET-MAD choosing the steps (119 atoms): 3,358 s on 16 vCPUs (Intel Xeon).", "rev-vdW-DF2 single point in our DFT code, with a search for lower electronic states, 2 runs (116 to 119 atoms): 42 to 54 s each on 16 vCPUs (AMD EPYC).", "RPBE single point in our DFT code, with a search for lower electronic states, 2 runs (116 to 119 atoms): 28 to 33 s each on 16 vCPUs (AMD EPYC).", "HSE06-D3(BJ) single point in our DFT code, with a search for lower electronic states (119 atoms): 288 s on 16 vCPUs (AMD EPYC).", "ωB97M-V single point in our DFT code, with a search for lower electronic states (119 atoms): 869 s on 16 vCPUs (AMD EPYC).", "rev-vdW-DF2 single point of a molecule in our DFT code, with a search for lower electronic states (3 atoms): 11 s on 8 vCPUs (AMD EPYC).", "RPBE single point of a molecule in our DFT code, with a search for lower electronic states (3 atoms): 6 s on 8 vCPUs (AMD EPYC).", "HSE06-D3(BJ) single point of a molecule in our DFT code, with a search for lower electronic states (3 atoms): 12 s on 8 vCPUs (AMD EPYC).", "ωB97M-V single point of a molecule in our DFT code, with a search for lower electronic states (3 atoms): 34 s on 8 vCPUs (AMD EPYC).", "HSE06-D3(BJ) single point in our DFT code, with a search for lower electronic states (116 atoms): 12 s on one H200.", "ωB97M-V single point in our DFT code, with a search for lower electronic states (116 atoms): 27 s on one H200.", "rev-vdW-DF2 single points on 3 structures in our DFT code, with a search for lower electronic states (119 atoms): 177 s on 16 vCPUs (Intel Xeon).", "RPBE single points on 3 structures in our DFT code, with a search for lower electronic states (119 atoms): 87 s on 16 vCPUs (AMD EPYC).", "HSE06-D3(BJ) single points on 3 structures in our DFT code, with a search for lower electronic states (119 atoms): 963 s on 16 vCPUs (Intel Xeon).", "ωB97M-V single points on 3 structures in our DFT code, with a search for lower electronic states (119 atoms): 3,275 s on 16 vCPUs (Intel Xeon).", "r²SCAN+rVV10 force constants by finite differences in our DFT code, 4 runs (116 to 119 atoms): 496 to 874 s each on 16 vCPUs (AMD EPYC, Intel Xeon).", "r²SCAN+rVV10 force constants by finite differences in our DFT code (3 atoms): 35 s on 8 vCPUs (AMD EPYC).", "single points of a molecule or a capped cluster in HSE06-D3(BJ), ωB97M-V, r²SCAN+rVV10, in a triple-zeta basis, in our DFT code, 5 runs (3 to 10 atoms): 4 to 63 s each on 8 vCPUs (AMD EPYC, Intel Xeon).", "CCSD(T) of a molecule or a capped cluster in a triple-zeta basis, with MP2 in a quadruple-zeta one, in our DFT code, 4 runs (7 to 10 atoms): 33 to 117 s each on 16 vCPUs (AMD EPYC, Intel Xeon).", "CCSD(T) of a molecule or a capped cluster in a triple-zeta basis, with MP2 in a quadruple-zeta one, in our DFT code (3 atoms): 4 s on 8 vCPUs (AMD EPYC)."]}